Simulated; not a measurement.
{"formula": "Sr8AuAs5", "space_group": "I-4", "property": "band gap", "method": {"name": "HSE06, without phonons or spin–orbit coupling, but for the values that name the coupling", "program": "dft", "known_error": "In our tests on 150 semiconductors to which it gave 1 to 4 eV, HSE06 missed the measured gap by 0.3 eV on average, and was up to about 1 eV too narrow in ionic ones."}, "notes": ["HSE06's band edges were sought on its k-mesh, at points where the ground state's bands lie at or near their edges, and where its own levels pointed to a narrower gap. So a place that symmetry doesn't fix is usually taken from those bands, and is only rough.", "The change that spin–orbit coupling makes to the gap is from HSE06 made self-consistent with it.", "In our tests on 16 gaps under 4 eV, HSE06 with the coupling was 0.2 eV narrower than measured on average, and it can be 1 eV narrower in an ionic crystal.", "Coordinates of k are in the reciprocal axes of the conventional cell."], "values": {"band_gap_eV": 1.46, "gap_type": "indirect", "valence_top_at": "near k = (0.27, 0, 0)", "conduction_bottom_at": "zone-boundary point k = (0.5, 0, 0.5)", "least_direct_gap_eV": 1.63, "least_direct_gap_at": "zone-boundary point k = (0.5, 0, 0.5)", "band_gap_with_spin_orbit_eV": 1.22, "least_direct_gap_with_spin_orbit_eV": 1.41}, "structure": {"cell": {"a": 9.461, "c": 9.386}, "sites": [["Sr", "8g", 0.0706, 0.1878, 0.3157], ["Sr", "8g", 0.0733, 0.3311, 0.9449], ["Au", "2a", 0, 0, 0], ["As", "2c", 0, 0.5, 0.25], ["As", "8g", 0.133, 0.2518, 0.6302]], "relaxed_in": "r²SCAN+rVV10", "starting_structure": "a calculated one from the Alexandria database"}, "ground_state": {"method": "r²SCAN+rVV10", "program": "dft", "energy_above_hull_meV_per_atom": 0, "band_gap_eV": 1.15, "band_gap_with_spin_orbit_eV": 0.92, "magnetic_order": "none"}, "run_times": {"this_property": ["HSE06 single point with band energies, 2 runs (14 atoms): 31 s (2×2×2 k-mesh, bands at 2 k-points) and 87 s (32 k-points, bands at 3 k-points) on 16 vCPUs (Intel Xeon).", "HSE06+SOC single point with band energies (14 atoms, 2×2×2 k-mesh, bands at 2 k-points): 1.8 min on 32 vCPUs (Intel Xeon).", "Together these used 90 vCPU-minutes."]}}